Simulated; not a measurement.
{"formula": "Zn(NH3)CO3", "space_group": "Pna2_1", "property": "point defect", "of": {"defect": "N vacancy"}, "method": {"name": "DD-RSH-CAM supercell at one k-point, with the atoms held where r²SCAN+rVV10 left them after a search in PBEsol, and corrected for its size", "program": "VASP 6.6.1, with our DFT code for the band gap and the permittivities, and pydefect 0.10.1 for the correction", "known_error": "Seven anion vacancies' levels were 0.2 eV from measured ones on average."}, "notes": ["Charges from +3 to +1 were calculated, in a supercell of 72 atoms whose images lie 9.2 Å apart. There, at one mean-value k-point, away from Γ, VASP relaxed six defect structures with PBEsol, and then, with r²SCAN+rVV10, the best at each charge that the defect held. A relaxation stops, often at its first step in the second functional, once it is predicted to gain under 4 meV more in the first or 8 meV in the second, and that gain is counted. One that runs out of steps may have up to 50 meV left. The size correction (after Kumagai and Oba) uses a static permittivity of 4.5 to 5.2 by axis.", "Only the nearest neighbours are listed, so longer bonds may be left out.", "In our tests on nine oxides of Zn, Cd or main-group metals, DD-RSH-CAM's gap was always wider than the measured one, by 0.7 eV on average. So this gap may be too wide, and levels may lie nearer one edge or both than is given.", "The remaining notes are on the crystal's structure and ground state.", "The gap in r²SCAN+rVV10 is typically 20 to 30% too narrow, by our tests."], "caution": "Some of these results are doubtful; see the notes after them.", "structure": {"cell": {"a": 9.197, "b": 7.544, "c": 5.256}, "sites": [["Zn", "4a", 0.1426, 0.1825, 0], ["C", "4a", 0.122, 0.8616, 0.2578], ["O", "4a", 0.0148, 0.1065, 0.7241], ["O", "4a", 0.1606, 0.7188, 0.3731], ["O", "4a", 0.218, 0.9687, 0.1745], ["N", "4a", 0.0607, 0.3455, 0.2605], ["H", "4a", 0.0446, 0.6304, 0.7112], ["H", "4a", 0.0612, 0.2818, 0.4321], ["H", "4a", 0.11, 0.4654, 0.2861]], "relaxed_in": "r²SCAN+rVV10", "starting_structure": "a calculated one from the Materials Project"}, "values": {"host_band_gap_eV": 8.92, "stable_charges": null, "transition_levels": [{"charges": "+1/0", "above_valence_band_eV": null, "below_conduction_band_eV": null}]}, "ground_state": {"method": "r²SCAN+rVV10", "program": "our DFT code", "energy_above_hull_meV_per_atom": 3, "magnetic_order": "none"}, "notes_on_the_results": {"notes": ["VASP then ran DD-RSH-CAM on two of the defect's structures and on the perfect cell, with the atoms held. Those are the states that were stable in r²SCAN or might become so, and the hybrid hasn't tested any other charge. The valence-band top is the perfect cell's highest level, moved by r²SCAN's step from its k-point to the true top, and the gap of 8.9 eV is DD-RSH-CAM's by our DFT code. DD-RSH-CAM's share of exact exchange falls from 100% at short range to 41% at long range, which is the inverse of the crystal's electronic permittivity, and is half way between at 0.4 Å.", "The study in r²SCAN has these doubts. A separate search, for the crystal's doping limits, found this defect lower, with a formation energy at the valence-band top of 6.46 eV at a charge of −1. So which charges are stable isn't settled, nor is any level or energy that this undercuts. By this method an electron also traps itself in the perfect crystal, by perhaps 0.23 eV, so no more than the rest of its depth binds it to the defect. The hybrid ran only on its structures, so a level beside a charge of +1, 0 and −1 isn't settled here either.", "As the Fermi level rises through the gap, the defect's charge seems to go from +1 to 0. (+1/0) isn't settled, and came out 7.04 eV above the valence-band top and 1.87 eV below the conduction-band bottom. No negative state was found to be stable in the gap (but no starting structure put a second electron into the first one's distortion).", "Counting from the valence-band top, the study from r²SCAN+rVV10's energies, in HSE06's gap of 5.8 eV, has (+1/0) at 3.61 eV. That puts (+1/0) 2.19 eV below HSE06's conduction-band bottom. That study's energy at a charge of 0 isn't plain r²SCAN's, whose self-interaction tends to spread a carrier. The trapped electron's energy is taken from its orbital, as calculated in the same structure without that carrier. Not all of that study's levels are settled.", "At a charge of +1, one H atom nearby moves 1.2 Å away from the site, and then has 1 O at 1.00 Å, while 2 other H atoms move 1.0 Å. At a charge of 0, with one unpaired electron and 56% of the atoms' spin on one C, one H atom nearby moves 1.0 Å away from the site, and then has 1 O at 0.98 Å, while 2 other H atoms move 1.0 Å.", "At a charge of 0, DD-RSH-CAM leaves a force of 1.6 eV/Å, net of any in the perfect cell, on an atom, so that state might gain up to some tenths of an eV by relaxing. With self-interaction taken out, the study in r²SCAN traps an electron 2.19 eV from the conduction-band bottom, at a charge of 0. Methods can differ by half an eV or more on such a carrier, even on one structure.", "No run was made at a negative charge, since the search stops where PBEsol shows no level of the defect's own for more electrons, so such a state isn't ruled out."]}, "run_times": {"this_property": ["Our DFT code, r²SCAN DFPT permittivity and Born charges with their ground state (36 atoms, 45 k-points, further k-points of its own for the field's response): 20 s on 16 vCPUs (AMD EPYC).", "Our DFT code, RPA@r²SCAN dielectric matrix at one q-point with its ground state (36 atoms, 2 k-points, 1,521 empty bands, 150 eV screening cutoff): 33 s on 16 vCPUs (AMD EPYC).", "Our DFT code, DD-RSH-CAM single point (36 atoms, 18 k-points): 60 s on 16 vCPUs (AMD EPYC).", "Our DFT code, r²SCAN single point (36 atoms, 45 k-points): 16 s on 4 vCPUs (AMD EPYC).", "Our DFT code, r²SCAN single point (36 atoms, 120 k-points): 16 s on 16 vCPUs (AMD EPYC).", "Our DFT code, r²SCAN single point with band energies (36 atoms, 45 k-points, bands at 54 k-points): 19 s on 16 vCPUs (AMD EPYC).", "Our DFT code, r²SCAN single point with band energies (36 atoms, 45 k-points, bands at 4 k-points): 25 s on 4 vCPUs (AMD EPYC).", "Our DFT code, HSE06 single point (36 atoms, 18 k-points): 58 s on 16 vCPUs (AMD EPYC).", "Our DFT code, r²SCAN single point with band energies (36 atoms, 64 k-points, bands at 4 k-points): 11 s on 16 vCPUs (AMD EPYC).", "Our DFT code, r²SCAN DFPT Γ-point phonons, permittivity and Born charges with their ground state (36 atoms, 45 k-points, further k-points of its own for the field's response): 84 s on 16 vCPUs (AMD EPYC).", "pydefect, finite-size charge corrections, 14 runs: 2 to 4 s each on 4 vCPUs, summing to 39 s.", "Its runs, timed or not, include those on the perfect crystal, and the semilocal search for the defect's structures."]}}